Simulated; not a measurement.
{"material": "amorphous In₄₂Zn₄₀Mg₁₈ oxide", "family": "amorphous oxide semiconductors", "design": {"base": "In", "second": "Zn", "second_percent": 40, "third": "Mg", "third_percent": 18, "fourth": null, "fourth_percent": 0}, "nominal_atomic_percent": {"In": 19.0, "Mg": 8.14, "O": 54.75, "Zn": 18.1}, "method": "One cell of this glass, which learned potentials quenched from the melt and DFT then relaxed. One cell's values scatter about the glass's. Springs kept the hot anions from pairing. So fast a quench leaves more disorder than a real glass has, and the composition may really crystallise or unmix. VASP then calculated the cells in r²SCAN+rVV10 at one k-point, without spin. A cell counts as relaxed if no force is over 0.15 eV/Å. A learned potential proposes how the ions follow a strain or a field, and directions in which it slides are pinned. That can leave one cell's modulus a fifth too high. The moduli are Voigt's averages, an upper bound. Neighbours are counted within 1.32 times the cation's usual distance to its three nearest anions, and their means are over the cations. The mean bond length averages each kind of bond's median. The formation energy is from the elements' crystals and molecules, whose runs had their own cutoff and k-meshes, with no correction. The electrons' responses are plain r²SCAN's. ε∞ is from our DFT code, by perturbation theory on a 3×3×3 mesh, with the cells as VASP had relaxed them. The ions' part of κ is VASP's, with Born charges from a finite field at one k-point. The spectrum is VASP's, of independent electrons on a 3×3×3 mesh, with the empty bands raised by HSE06's shift. Tauc's line is fitted where α is 30,000 to 200,000 per cm, and no gap is given where it ends well below the cells' lowest transitions. The index is at 633 nm, from our DFT code's ε∞, with that spectrum's dispersion.", "check_against_measurements": {"summary": "Against measurements on dense films and bulk glasses of oxides and oxynitrides, this method's mean error, and its root-mean-square error in a change, were: density 1% low and 5% (45 cases); Young's modulus 18% low and 21% (29 cases); index 1% high and 3% (34 cases); dielectric constant κ 3% low and 37% (76 cases); Tauc gap 13% low and 23% (31 cases, and 1 with no value). Over amorphous materials of all sorts, they were 1% high and 2% for 50 bond lengths, and 1% high and 13% for 53 coordination numbers. No formation energy or thermal conductivity was compared. Those cases had ε∞ from VASP's finite field at one k-point, so the index and κ with our DFT code's ε∞ haven't been compared with measurements.", "properties": {"density": {"bar": "met", "least_change_taken_as_resolved": "12%"}, "Young's modulus": {"bar": "missed, with an error in a change of 21% (23% among films), against a bar of 11% and 64% for predicting no change", "least_change_taken_as_resolved": "26%"}, "refractive index": {"bar": "missed, with an error in a change of 4.1% among films, against a bar of 3.5% and 19% for predicting no change", "least_change_taken_as_resolved": "7%"}, "dielectric constant κ": {"bar": "missed, with an error in a change of 37% (45% among films), against a bar of 15% and 90% for predicting no change", "least_change_taken_as_resolved": "57%"}, "mean bond length": {"bar": "missed, with an error in a change of 2.7% among films, against a bar of 2% and 22% for predicting no change", "least_change_taken_as_resolved": "4%"}, "mean coordination number": {"bar": "missed, with an error in a change of 13% (15% among films), against a bar of 10% and 69% for predicting no change", "least_change_taken_as_resolved": "17%"}}}, "atoms_in_the_cell": {"In": 18, "Mg": 8, "O": 53, "Zn": 18}, "density_g_per_cm3": 5.518, "youngs_modulus_gpa": 90.782, "mean_coordination": 4.545, "mean_bond_length_angstrom": 2.051, "formation_energy_ev_per_atom": -1.837, "static_dielectric_constant": 11.521, "refractive_index": 2.066, "bulk_modulus_gpa": 92.176, "shear_modulus_gpa": 33.979, "electronic_dielectric_constant": 4.01, "hse06_gap_between_levels_at_gamma_ev": 2.321, "failures": [], "structure_from_the_learned_potential": {"cubic_cell_side_angstrom": 10.912, "positions_angstrom": {"In": [[8.641, 4.665, 6.236], [0.502, 4.995, 3.741], [2.802, 4.902, 6.094], [0.489, 5.107, 8.694], [8.782, 7.528, 8.231], [5.609, 7.403, 10.311], [1.116, 3.552, 0.644], [5.899, 7.943, 2.694], [5.583, 10.592, 5.244], [3.266, 10.486, 2.976], [9.109, 6.002, 0.14], [0.45, 1.403, 2.933], [5.995, 7.007, 6.367], [8.571, 6.646, 3.675], [6.929, 4.381, 8.991], [0.815, 10.662, 5.83], [7.209, 1.318, 10.676], [2.903, 7.981, 5.023]], "Mg": [[5.858, 3.159, 6.448], [1.459, 1.012, 8.986], [3.592, 9.457, 7.959], [7.74, 0.909, 7.046], [8.38, 1.712, 4.502], [3.913, 4.394, 9.298], [0.261, 8.406, 9.697], [3.718, 5.15, 1.591]], "O": [[4.205, 3.507, 5.548], [4.035, 8.589, 9.705], [4.395, 6.99, 1.453], [2.018, 1.8, 1.539], [6.576, 6.807, 4.324], [4.02, 6.607, 6.008], [7.852, 2.72, 6.085], [0.047, 7.193, 8.153], [6.668, 7.512, 8.433], [5.503, 5.352, 10.243], [7.965, 5.486, 1.768], [8.538, 9.66, 7.935], [1.527, 3.544, 4.904], [6.586, 8.506, 0.812], [5.242, 3.21, 8.456], [4.656, 1.011, 3.794], [0.172, 5.382, 10.785], [7.542, 3.391, 10.768], [10.281, 1.32, 4.728], [8.475, 1.488, 8.762], [10.636, 3.319, 2.25], [2.451, 4.91, 8.126], [8.745, 5.468, 9.046], [9.311, 7.986, 10.443], [2.246, 9.288, 6.53], [8.937, 6.82, 6.121], [0.425, 10.383, 9.712], [8.661, 10.898, 0.275], [0.043, 10.404, 2.211], [5.303, 9.133, 6.785], [8.2, 8.639, 2.964], [0.526, 1.185, 7.28], [5.32, 1.23, 0.81], [1.882, 5.181, 2.189], [1.306, 8.154, 0.349], [0.658, 2.793, 9.628], [3.108, 10.194, 0.959], [5.753, 1.133, 6.696], [4.715, 9.156, 3.941], [2.17, 8.66, 3.259], [10.521, 6.86, 2.78], [3.102, 3.977, 0.053], [10.367, 3.959, 7.23], [6.666, 5.036, 6.929], [9.312, 4.716, 4.225], [2.031, 0.687, 4.327], [3.275, 0.344, 8.856], [7.678, 10.898, 5.19], [10.561, 9.073, 5.081], [6.031, 0.04, 9.392], [1.343, 6.356, 5.264], [4.984, 3.775, 2.126], [7.689, 2.228, 2.814]], "Zn": [[0.241, 2.611, 5.983], [3.183, 8.248, 0.624], [0.246, 8.716, 3.131], [3.23, 2.217, 4.653], [8.748, 3.722, 2.442], [10.888, 7.402, 6.166], [6.385, 4.41, 1.032], [8.816, 9.618, 4.501], [3.815, 2.402, 0.955], [0.977, 6.618, 1.326], [6.587, 9.532, 8.255], [10.017, 2.477, 8.578], [4.431, 10.647, 10.523], [1.102, 10.267, 0.631], [5.831, 2.044, 2.651], [8.405, 9.192, 1.013], [4.818, 1.335, 8.357], [9.392, 10.666, 9.41]]}}, "structure_relaxed_by_dft": {"cubic_cell_side_angstrom": 10.885, "positions_angstrom": {"In": [[8.616, 4.658, 6.218], [0.486, 4.975, 3.729], [2.784, 4.892, 6.08], [0.482, 5.091, 8.678], [8.766, 7.524, 8.201], [5.598, 7.379, 10.275], [1.11, 3.538, 0.64], [5.898, 7.932, 2.677], [5.558, 10.564, 5.232], [3.254, 10.47, 2.966], [9.087, 6.002, 0.144], [0.438, 1.398, 2.929], [5.984, 6.986, 6.352], [8.543, 6.629, 3.669], [6.949, 4.334, 8.974], [0.792, 10.632, 5.822], [7.199, 1.327, 10.668], [2.904, 7.956, 4.991]], "Mg": [[5.842, 3.144, 6.441], [1.458, 1.015, 8.963], [3.57, 9.415, 7.934], [7.722, 0.895, 7.034], [8.351, 1.705, 4.486], [3.918, 4.383, 9.282], [0.27, 8.39, 9.663], [3.703, 5.133, 1.621]], "O": [[4.184, 3.493, 5.559], [4.025, 8.565, 9.677], [4.401, 6.957, 1.448], [2.018, 1.791, 1.554], [6.549, 6.782, 4.311], [4.014, 6.581, 5.981], [7.836, 2.707, 6.073], [0.051, 7.182, 8.123], [6.662, 7.502, 8.407], [5.524, 5.332, 10.211], [7.933, 5.495, 1.768], [8.521, 9.663, 7.89], [1.525, 3.519, 4.872], [6.565, 8.508, 0.792], [5.248, 3.19, 8.456], [4.631, 1.016, 3.794], [0.172, 5.369, 10.766], [7.547, 3.393, 10.779], [10.242, 1.294, 4.722], [8.428, 1.517, 8.749], [10.601, 3.302, 2.236], [2.454, 4.93, 8.12], [8.741, 5.46, 9.022], [9.292, 7.98, 10.405], [2.234, 9.261, 6.499], [8.903, 6.814, 6.09], [0.424, 10.362, 9.677], [8.666, 0.014, 0.288], [0.024, 10.381, 2.198], [5.277, 9.103, 6.765], [8.17, 8.62, 2.951], [0.495, 1.188, 7.273], [5.315, 1.223, 0.819], [1.874, 5.161, 2.199], [1.302, 8.137, 0.344], [0.666, 2.797, 9.59], [3.105, 10.17, 0.955], [5.737, 1.127, 6.683], [4.706, 9.133, 3.92], [2.165, 8.632, 3.228], [10.477, 6.834, 2.757], [3.104, 3.97, 0.066], [10.347, 3.963, 7.2], [6.65, 5.018, 6.925], [9.284, 4.695, 4.212], [2.015, 0.667, 4.327], [3.261, 0.329, 8.834], [7.644, 10.872, 5.173], [10.536, 9.039, 5.057], [6.029, 0.041, 9.383], [1.34, 6.328, 5.234], [4.97, 3.767, 2.155], [7.679, 2.203, 2.783]], "Zn": [[0.226, 2.611, 5.955], [3.176, 8.221, 0.647], [0.239, 8.688, 3.103], [3.203, 2.21, 4.647], [8.714, 3.716, 2.405], [10.874, 7.385, 6.14], [6.35, 4.416, 1.036], [8.792, 9.592, 4.5], [3.813, 2.391, 0.97], [0.982, 6.599, 1.321], [6.562, 9.511, 8.236], [10.009, 2.445, 8.52], [4.433, 10.595, 10.499], [1.1, 10.245, 0.625], [5.817, 2.037, 2.664], [8.393, 9.189, 1.014], [4.801, 1.325, 8.34], [9.368, 10.651, 9.385]]}}, "run_times": ["r²SCAN response to a field in our DFT code, 4 runs (97 to 102 atoms): 26 to 33 s each on one H100."]}